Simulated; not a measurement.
{"property": "binding of a point defect to a dislocation", "host": "InP", "host_structure": "zinc-blende", "dislocation": "perfect 60° dislocation", "burgers_vector": "1/2⟨110⟩, 4.18 Å long", "line": "⟨110⟩", "glide_plane": "{111}", "core": "P core", "form": "glide set, with a 5/7 ring and a single period (rings as seen along the line)", "defect": "Au in place of In", "series": ["Substitutes for In, and its vacancy, at the perfect 60° dislocation (P core) in InP, by defect", "Au in place of In at the dislocations of InP, by dislocation"], "definition": "The defect's energy in the perfect crystal less that at its best place found at the core, each over the same cell without it, so that a positive value means attraction. The defect is defined by the atoms added and removed, and may take any shape. The main value has the Fermi level 63% of the way up each method's own gap, which is about as near to the middle as the clean cores stay neutral in HSE06, and on each side the charge that HSE06 makes stable there, among those found. The cores' own bands keep their filling.", "cell": "A periodic cell of 576 atoms, 16.7 Å long along the line, has two straight dislocations of opposite sign. Each lies 20 Å from the nearest other, and the cell was strained to cancel its mean stress, except along the line. They were begun undissociated, and the cell is too small for widely split partials. The two cores are chemically unlike, and can carry opposite charges, which shifts each one's electrostatic potential. One dislocation takes the defect.", "method": "Plane-wave PAW DFT in our DFT code, at 0 K, with no vibrations or spin–orbit coupling. Every run has a cutoff of 330 eV (the middle of its fade, and below the program's default for many elements) and Gaussian smearing of 0.01 eV. r²SCAN relaxed the structures, at its own lattice. The values in HSE06 and a dielectric-dependent r²SCAN hybrid (10.3% exact exchange, which is 1/ε∞ in r²SCAN) are single points on those. Each supercell's energy follows our DFT code's search for lower electronic states, magnetic ones included. The reference is a perfect supercell of 576 atoms with the same length along the line. Forces are under 0.02 eV/Å, at the k-point (¼, ¼, ¼). Charged cells have Kumagai and Oba's correction, with r²SCAN's static permittivity (a mean of 12.7), and the two cells are aligned by the potential at the atoms farthest from the cores. A charge counts only where our own test finds its carriers bound to the defect, and not spread through the cell or along a core. A carrier that only a hybrid's own relaxation would trap is missed.", "search": "At the core the learned potential PET-MAD made 57 relaxations, from unlike sites and from random leaps. At each charge of the main search another learned potential relaxed 37 starts. DFT relaxed 35 structures: the lowest of those and some sites picked for their strain or bonding, and at other charges its own lowest and some with a bond opened. The perfect crystal was searched likewise, with 9 in DFT.", "known_errors": "This kind of calculation missed its small check against measurements. In Si, r²SCAN binds neutral O 44% and neutral B 90% more strongly than measured, and neutral Au 53% more weakly, though measurements average over sites. A weaker check of sites, mostly against images of nitride alloys, passed with 9 of 10: in eight cases in GaN, AlN and diamond (four from one experiment) r²SCAN puts the solute on the observed side of the core, as its size alone would, and in GaN it picks the dislocation that gathers more Al, but not the one that gathers more Mg. Binding energies in other hosts, and the charge levels, are unchecked. In 15 repeats, a cell with 1.8 times the atoms changed r²SCAN's binding by 0.025 eV (3%) on average, and by up to 0.08 eV (20%) for a charged dopant in GaAs. In 5, a longer line changed it by 0.016 eV (1%) on average. In 29 random cases, two searches from different seeds, one twice as wide and neither with exchanges of atoms, gave main values within 0.05 eV in 25. For a vacancy and an interstitial in SiC they differed by 0.6 and 0.7 eV (19 and 66%). In 6 cases the energy at some charge differed by over 0.1 eV, so the other charges and the levels are less sure. On 67 bindings in 14 semiconductors, r²SCAN in VASP differed by 0.024 eV (2%) on average, and at most by 0.18 eV (43%), for Cu in InP. That leaves out five in which VASP ended in another spin state, and those in which it gave no value. In 58 tests of r²SCAN, PBEsol and RPBE on small cells, these settings gave forces within 0.5% of those at 600 eV with the default cores.", "doubts": ["A charged defect's binding here includes the electrostatic potential of a charged line, which depends on the distance to the other core, and in a real crystal on its screening.", "Some of these results are doubtful; see the notes after them."], "charge": {"at_the_core": 2, "in_the_perfect_crystal": -2}, "binding_energy_eV": {"r²SCAN": 1.58, "HSE06": 1.96, "dielectric-dependent r²SCAN hybrid": 1.54}, "agreement": "All find attraction. They span 0.42 eV, or 25% of their mean size.", "by_charge": {"+3": {"r²SCAN at the core": "not calculated", "r²SCAN in the perfect crystal": "leaves holes in a band"}, "+2": {"r²SCAN at the core": "2 P at 2.35–2.36 Å, 0.0 μB", "r²SCAN in the perfect crystal": "4 P at 2.43–2.44 Å, 0.0 μB, and metastable, as freeing carriers to a band gains 0.10 eV"}, "+1": {"r²SCAN at the core": "3 P at 2.39–2.63 Å, 1.0 μB", "r²SCAN in the perfect crystal": "4 P at 2.43–2.45 Å, 3.0 μB", "binding_eV": {"r²SCAN": 2.08}}, "0": {"r²SCAN at the core": "3 P at 2.37–2.72 Å, 0.0 μB", "r²SCAN in the perfect crystal": "4 P at 2.44–2.45 Å, 0.0 μB", "binding_eV": {"r²SCAN": 1.58, "HSE06": 1.93}}, "−1": {"r²SCAN at the core": "4 P at 2.40–2.83 Å, 1.0 μB, and metastable, as freeing carriers to a band gains 0.30 eV", "r²SCAN in the perfect crystal": "4 P at 2.45 Å, 1.0 μB"}, "−2": {"r²SCAN at the core": "4 P at 2.48–2.55 Å, 0.0 μB, and metastable, as freeing carriers to a band gains 0.35 eV", "r²SCAN in the perfect crystal": "4 P at 2.44–2.45 Å, 0.0 μB"}}, "charge_levels": {"about": "Transitions between the charges that count, in eV above the perfect crystal's valence edge, so with no shallow, hydrogen-like ones. HSE06 has only the charges that r²SCAN makes stable, or nearly so, in or near its gap, at the core or in the crystal. The core's are given only within the window in which the clean core stays neutral, as judged by the clean array's bands and by opening or forming a bond to trap two carriers, with like trials of one.", "r²SCAN": {"crystal's_gap": 1.03, "in_the_perfect_crystal": {"+1/0": 0.04, "0/−1": 0.31, "−1/−2": 0.67}, "window": [0.53, 0.89], "at_the_core": {"+2/0": 0.81}, "binding_eV_with_the_Fermi_level_at_the_window's_ends": [1.92, 0.78]}, "HSE06": {"crystal's_gap": 1.36, "in_the_perfect_crystal": {"+1/0": 0.08, "0/−1": 0.42, "−1/−2": 0.83}, "window": [0.81, 1.2], "at_the_core": {"+2/0": 1.1}, "binding_eV_with_the_Fermi_level_at_the_window's_ends": [2.12, 0.78]}}, "by_place": {"about": "r²SCAN's binding at each unlike place that it relaxed, with the charge 0 there and in the perfect crystal.", "columns": ["x from the core's middle (Å)", "y", "the clean site's volume (% over the crystal's)", "nearest atoms", "binding (eV)"], "rows": [[-2.2, 1.4, -2.5, "3 P at 2.37–2.72 Å", 1.58], [-2.3, 1.4, -2.5, "4 P at 2.41–2.67 Å", 1.39], [3.5, 1.2, 0.7, "3 P at 2.41–2.43 Å", 1.32], [-1.6, 0.5, -2.5, "5 P at 2.39–2.95 Å", 1.22], [1.8, -3.0, -6.5, "3 P at 2.32–2.39 Å", 1.15], [-0.7, 1.1, -2.5, "4 P at 2.40–2.50 Å", 1.11], [-2.2, 1.4, -2.5, "3 P at 2.39–2.53 Å", 1.11], [1.8, 4.6, 8.2, "3 P at 2.39–2.42 Å", 0.95], [1.6, -2.6, -6.5, "4 P at 2.39–2.41 Å", 0.93], [-1.7, -2.5, -4.9, "4 P at 2.37–2.47 Å", 0.89], [-8.4, 11.4, 0.0, "4 P at 2.44–2.46 Å", 0.16, "between the dislocations"]]}, "structures_in_r²SCAN": {"about": "Of the main states. Atoms are given in Å from the guest, with z along the line, and at the core y normal to {111}. The crystal's nearest neighbours are 2.56 Å apart. A Löwdin charge depends on its basis, and suits only a comparison of the two places.", "clean_core": {"period_ang": 4.18, "in_8.35_ang_of_line": {"rings_of_3_4_5_or_7_atoms": {"5": 2, "7": 6}, "atoms_without_their_four_usual_neighbours": {"P bonded to 2 In and 1 P": 2, "P bonded to 3 In and 1 P": 2}}, "shortest_and_longest_bonds_ang": {"In–P": [2.49, 2.72], "P–P": [2.21, 2.21]}, "least_and_greatest_bond_angle_deg": [83, 136]}, "at_the_core": {"ang_from_the_core's_middle": 2.8, "side": "away from the extra half-plane (stretched)", "clean_site's_Voronoi_volume_percent_over_the_crystal's": -2.5, "clean_site's_neighbours": {"P": 4}, "electron's_potential_energy_at_the_clean_site_over_the_far_atoms'_eV": 0.03, "nearest_atoms": "2 P at 2.35–2.36 Å", "ang_off_its_site": 0.59, "host_atoms_that_moved_over_0.3_bonds": 2, "Lowdin_charge_e": 0.41, "moment_added_to_the_cell_muB": 0.0, "charge_correction_eV": 0.2, "atoms": ["Au 0.00 0.00 0.00", "P -1.99 -1.24 -0.09", "P 1.12 2.07 0.11", "P 1.84 -1.35 2.31", "In -0.14 3.05 -1.92", "P 3.16 -1.42 -1.11", "In -0.12 3.05 2.13", "In -3.17 -0.29 1.96", "In -3.22 -0.27 -2.07", "P 2.12 -1.67 -2.99", "P -2.65 2.25 -2.05", "P -2.63 2.24 2.11", "In 0.37 -0.31 4.09", "In 0.27 -0.26 -4.12", "In 0.76 -3.68 1.77", "In -2.67 -3.72 -0.27"]}, "in_the_perfect_crystal": {"nearest_atoms": "4 P at 2.44–2.45 Å", "ang_off_its_site": 0.01, "host_atoms_that_moved_over_0.3_bonds": 0, "Lowdin_charge_e": 0.66, "moment_added_to_the_cell_muB": 0.0, "charge_correction_eV": 0.22, "atoms": ["Au 0.00 0.00 0.00", "P 0.01 2.44 0.00", "P -2.30 -0.82 0.00", "P 1.15 -0.82 1.99", "P 1.15 -0.82 -2.00", "In -1.16 3.38 -2.03", "In -1.16 3.38 2.02", "In -3.57 -0.04 -2.03", "In -3.58 -0.04 2.02", "In 3.54 -0.04 2.09", "In 0.05 -0.04 4.11", "In 2.34 3.38 0.00", "In 1.21 -3.33 2.09", "In -2.41 -3.34 0.00", "In 3.54 -0.04 -2.10", "In 0.05 -0.04 -4.12", "In 1.21 -3.33 -2.10"]}}, "notes_on_the_results": {"doubts": ["Atoms over two bonds from the defect moved by up to 1.6 Å, so the core has shifted or been rebuilt, and the value holds for one defect in each 17 Å of line."]}, "run_times": ["r²SCAN relaxation of the host alone in the dipole's cell, with a search for lower electronic states, in our DFT code (576 atoms): 53 s on one H200.", "a search of a defect's sites and shapes, with the learned potential PET-MAD, 2 runs (576 atoms): 163 to 292 s each on 16 vCPUs (AMD EPYC 9755, Intel Xeon).", "r²SCAN relaxation of the defect in the dipole's cell, with a search for lower electronic states, in our DFT code, 35 runs (576 atoms): 66 to 493 s each on one H100.", "relaxations with a learned potential, and not DFT, 11 runs (576 atoms): 3 to 13 s each on one shared H100.", "r²SCAN relaxation of the host after the guest has left, in the dipole's cell, with a search for lower electronic states, in our DFT code, 5 runs (576 atoms): 67 to 72 s each on one H100.", "HSE06 single point of the defect in the dipole's cell, with a search for lower electronic states, in our DFT code, 3 runs (576 atoms): 125 to 132 s each on one H100.", "HSE06 single point of the host alone in the dipole's cell, with a search for lower electronic states, in our DFT code (576 atoms): 116 s on one H100.", "r²SCAN relaxation of carriers that the clean core traps, in the dipole's cell, with a search for lower electronic states, in our DFT code (576 atoms): 379 s on one H200.", "HSE06 single point of carriers that the clean core traps, in the dipole's cell, with a search for lower electronic states, in our DFT code (576 atoms): 240 s on one H200.", "r²SCAN relaxation of carriers that the clean core traps, in the dipole's cell, with a search for lower electronic states, in our DFT code, 7 runs (576 atoms): 55 to 415 s each on one H100.", "HSE06 single point of carriers that the clean core traps, in the dipole's cell, with a search for lower electronic states, in our DFT code, 2 runs (576 atoms): 127 to 142 s each on one H100.", "dielectric-dependent r²SCAN hybrid single point of the defect in the dipole's cell, with a search for lower electronic states, in our DFT code (576 atoms): 163 s on one H100.", "dielectric-dependent r²SCAN hybrid single point of the host alone in the dipole's cell, with a search for lower electronic states, in our DFT code (576 atoms): 153 s on one H100.", "r²SCAN relaxation of the host alone in the perfect supercell, with a search for lower electronic states, in our DFT code (576 atoms): 46 s on one H100.", "r²SCAN relaxation of the defect in the perfect supercell, with a search for lower electronic states, in our DFT code, 9 runs (576 atoms): 68 to 383 s each on one H100.", "HSE06 single point of the defect in the perfect supercell, with a search for lower electronic states, in our DFT code, 5 runs (576 atoms): 136 to 1,619 s each on one H100.", "HSE06 single point of the host alone in the perfect supercell, with a search for lower electronic states, in our DFT code (576 atoms): 111 s on one H200.", "dielectric-dependent r²SCAN hybrid single point of the defect in the perfect supercell, with a search for lower electronic states, in our DFT code (576 atoms): 168 s on one H100.", "dielectric-dependent r²SCAN hybrid single point of the host alone in the perfect supercell, with a search for lower electronic states, in our DFT code (576 atoms): 148 s on one H200."]}